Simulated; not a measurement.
{"formula": "InSbSe", "space_group": "Cm", "property": "point defect", "of": {"defect": "Br on Se's site", "site": ["Se", "2a", 0.8943, 0, 0.2162]}, "method": {"name": "HSE06 supercell at one k-point, with the atoms held where r²SCAN+rVV10 left them after a search in PBEsol, and corrected for its size", "program": "VASP 6.6.1, with our DFT code for the band gap and the permittivities, and pydefect 0.10.1 for the correction"}, "notes": ["Charges from +1 to −3 were calculated, in a supercell of 48 atoms whose images lie 10.6 Å apart. There, at one mean-value k-point, away from Γ, VASP relaxed 21 defect structures with PBEsol, and then, with r²SCAN+rVV10, the best at each charge that the defect held. A relaxation stops, often at its first step in the second functional, once it is predicted to gain under 4 meV more in the first or 8 meV in the second, and that gain is counted. One that runs out of steps may have up to 50 meV left. The size correction (after Kumagai and Oba) uses a static permittivity of 8.2 to 11.4 by axis. Of two sites it is on the one that is lowest at a charge of +1, by 0.03 eV in PBEsol. Its other charges were started only there, and on another site its levels may differ.", "Only the nearest neighbours are listed, so longer bonds may be left out.", "The remaining notes are on the crystal's structure and ground state.", "The gap in r²SCAN+rVV10 is typically 20 to 30% too narrow, by our tests."], "values": {"host_band_gap_eV": 1.51, "stable_charges": [1, -1], "further_charges_may_be_stable": true, "transition_levels": [{"charges": "+1/-1", "above_valence_band_eV": 1.39, "below_conduction_band_eV": 0.12}]}, "structure": {"cell": {"a": 15.952, "b": 4.063, "c": 6.801, "beta": 114.14}, "sites": [["In", "2a", 0, 0, 0], ["In", "2a", 0.4903, 0, 0.4518], ["Sb", "2a", 0.1882, 0, 0.2714], ["Sb", "2a", 0.6816, 0, 0.5589], ["Se", "2a", 0.4206, 0, 0.7426], ["Se", "2a", 0.8943, 0, 0.2162]], "relaxed_in": "r²SCAN+rVV10", "starting_structure": "a calculated one from the Alexandria database"}, "ground_state": {"method": "r²SCAN+rVV10", "program": "our DFT code", "energy_above_hull_meV_per_atom": 29, "magnetic_order": "none"}, "notes_on_the_results": {"notes": ["VASP then ran HSE06 on four of the defect's structures and on the perfect cell, with the atoms held. Those are the states that were stable in r²SCAN or might become so, and the hybrid hasn't tested any other charge. The valence-band top is the perfect cell's highest level, moved by r²SCAN's step from its k-point to the true top, and the gap of 1.5 eV is HSE06's by our DFT code. These values leave out spin–orbit coupling, which narrows the ground state's gap by 0.05 eV.", "As the Fermi level rises through the gap, the defect's charge goes from +1 to −1. (+1/−1) lies 1.39 eV above the valence-band top and 0.12 eV below the conduction-band bottom. It takes more than one electron at once, but there the charge 0 lies 0.08 eV higher by a hydrogen-like estimate, so near that a negative U isn't shown.", "Counting from the valence-band top, the study from r²SCAN+rVV10's energies, in the same gap, has (+1/−1) at 1.29 eV.", "At a charge of +1, it has 3 In at 2.82 Å, where Se had 3 In at 2.65 Å. At a charge of −1, it has 2 In at 2.75 to 3.15 Å and 1 Sb at 3.31 Å, where Se had 3 In at 2.65 Å (of which 1 In is now 3.73 Å away), and lies 1.3 Å off the site."], "on_the_method": {"known_error": "Twenty donors' levels were 0.13 eV from measured ones on average, but the eight deeper than 0.1 eV were 0.3 off and the worst 1.2."}}, "run_times": {"this_property": ["Our DFT code, r²SCAN single point, 2 runs (6 atoms): 10 s (48 k-points) and 21 s (192 k-points) on 4 vCPUs (AMD EPYC).", "Our DFT code, r²SCAN single point with band energies, 3 runs (6 atoms, 48 k-points): from 8 s (bands at 17 k-points) to 13 s (bands at 91 k-points) on 4 vCPUs (AMD EPYC), summing to 30 s.", "Our DFT code, HSE06 single point with band energies (6 atoms, 80 k-points, bands at 6 k-points): 2.9 min on 16 vCPUs (AMD EPYC).", "Our DFT code, r²SCAN single point with band energies (6 atoms, 135 k-points, bands at 4 k-points): 12 s on 4 vCPUs (AMD EPYC).", "Our DFT code, r²SCAN DFPT Γ-point phonons, permittivity and Born charges with their ground state (6 atoms, 80 k-points, 280-point k-mesh for the density and further k-points of its own for the field's response): 49 s on 16 vCPUs (AMD EPYC).", "pydefect, finite-size charge corrections, 25 runs: 2 to 3 s each on 4 vCPUs, summing to 51 s.", "Its runs, timed or not, include those on the perfect crystal, and the semilocal search for the defect's structures."]}}